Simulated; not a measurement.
{"formula": "BaHfF6", "space_group": "Cmme", "property": "point defect", "of": {"defect": "interstitial Ba"}, "method": {"name": "r²SCAN supercell at one k-point, searched from several starting structures in PBEsol, relaxed in VASP, given its energies by single points in our DFT code, corrected for its size, and set against HSE06's band edges", "program": "VASP 6.6.1 for the supercells' structures, with our DFT code for their energies, our DFT code for the band edges and the permittivity, and pydefect 0.10.1 for the correction", "known_error": "This sort of defect wasn't checked systematically, but donors' levels deeper than 0.1 eV were 0.4 eV from measured ones on average, and anion vacancies' 0.6 eV; formation energies were 0.5 eV off for Schottky and Frenkel pairs, nearly all in halides, and a like calculation of neutral oxygen vacancies was 0.8 eV off. All those tests but the oxygen vacancies' had VASP's energies for the supercells, and not our DFT code's. The cells weren't relaxed again in our DFT code, which would usually change the energies only slightly. A capture's relaxation and emission peak are more sensitive to that."}, "notes": ["Charges from +2 to −2 were calculated, in a supercell of 96 atoms whose images lie 10.9 Å apart. There, at one mean-value k-point, away from Γ, VASP relaxed twelve defect structures with PBEsol, and then, with r²SCAN, the best at each charge that the defect held. A relaxation stops, often at its first step in the second functional, once it is predicted to gain under 4 meV more in the first or 8 meV in the second, and that gain is counted. One that runs out of steps may have up to 50 meV left. The size correction (after Kumagai and Oba) uses a static permittivity of 8.2 to 13.3 by axis.", "The remaining notes are on the crystal's structure and ground state.", "The gap of a halide in r²SCAN is typically 25 to 35% too narrow, by our tests.", "With spin–orbit coupling a gap in r²SCAN is usually too narrow, so it needn't be nearer the real one than the gap without."], "caution": "Some of these results are doubtful; see the notes after them.", "structure": {"cell": {"a": 7.578, "b": 11.487, "c": 5.459}, "sites": [["Ba", "4g", 0, 0.25, 0.4375], ["Hf", "4a", 0.25, 0, 0], ["F", "8m", 0, 0.0656, 0.1571], ["F", "16o", 0.1922, 0.1259, 0.7525]], "relaxed_in": "r²SCAN", "starting_structure": "a calculated one from the Materials Project"}, "values": {"host_band_gap_eV": 9.53, "stable_charges": [2, 1, 0], "further_charges_may_be_stable": true, "transition_levels": [{"charges": "+2/+1", "above_valence_band_eV": 7.78, "below_conduction_band_eV": 1.75}, {"charges": "+1/0", "above_valence_band_eV": 7.87, "below_conduction_band_eV": 1.65}], "formation_energy_with_fermi_level_at_valence_band_top_eV": {"+2": -9.13, "+1": -1.35, "0": 6.52}, "formation_energy_with_fermi_level_in_mid_gap_eV": 0.4, "growth_for_these_energies": {"favours_the_defect": "most", "chemical_potentials_from_elements_at_0_K_eV": {"Ba": -2.89}, "in_equilibrium_with": ["elemental Hf", "solid Ba₂HfF₈ (structure by analogy)", "solid HfF₄ (structure by analogy)"]}, "opposite_growth": {"chemical_potentials_from_elements_at_0_K_eV": {"Ba": -10.9}, "in_equilibrium_with": ["F₂ gas at 1000 K and 1 bar", "solid Ba₂HfF₈ (structure by analogy)", "solid HfF₄ (structure by analogy)"], "adds_to_formation_energy_eV": 8.01}, "unpaired_electrons": {"+2": 0, "+1": 1, "0": 0}, "capture_of_a_carrier": {"charge_before": 1, "captures": "hole", "zero_phonon_line_eV": 7.77, "relaxation_energy_eV": 1.44, "mean_phonon_energy_meV": 39, "huang_rhys_factor": null, "classical_barrier_to_nonradiative_capture_eV": 6.94, "emission_peak_if_radiative_eV": 6.33, "emission_width_at_300_K_eV": 0.7}}, "ground_state": {"method": "r²SCAN", "program": "our DFT code", "energy_above_hull_meV_per_atom": 9, "magnetic_order": "none"}, "notes_on_the_results": {"notes": ["Aligned by the mean electrostatic potential, HSE06's valence-band top lies 1.04 eV below r²SCAN's, and its conduction-band bottom 0.51 eV above r²SCAN's, whose gap is 7.98 eV with the supercell's settings. These values leave out spin–orbit coupling, which narrows the ground state's gap by 0.13 eV. Unless it is said below, a deep level stays put while those edges move, so its depth changes by that edge's shift.", "The formation energies and levels are from single points in our DFT code with r²SCAN, at the same k-point, on the structures that VASP relaxed: the perfect cell's and the defect's at charges of +2, +1, 0, −1 and −2. The elements' energies are our DFT code's too, as the chemical potentials are. The structures, the spins, the orbitals that decide which states count and the relaxation that follows a capture are VASP's. So are r²SCAN's own gap and band edges above, and the energy by which the perfect crystal traps a carrier, which therefore compares only roughly with the energies here.", "At a charge of +2, it has 10 F at 2.49 to 2.83 Å. At a charge of +1, with one unpaired electron and 85% of the atoms' spin on two Hf and one Ba, it has 8 F at 2.55 to 2.64 Å. At a charge of 0, it has 10 F at 2.58 to 3.13 Å and 2 Hf at 3.00 Å. At a charge of −2, it has 7 F at 2.55 to 2.93 Å and 1 Hf at 2.96 Å, and 2 F atoms have moved 2.2 to 2.7 Å away from it.", "From its element at 0 K, whatever else that would form, it costs 2.89 eV less.", "At a charge of +1 the defect can capture a hole from the valence-band top, which frees 7.77 eV. The atoms then move, by 11.3 amu^½ Å in mass-weighted distance, and give 1.44 eV to phonons, so the emission peaks at 6.33 eV. Of that relaxation, 0.49 eV is the correction for the cell's size, mostly for the ions' polarisation beyond it. The motion and its forces are only those within the cell. By the forces that set off that motion, the phonons' mean energy is 39 meV, and so the Huang–Rhys factor is 37. That makes the band 0.56 eV wide at half its height in the cold, and 0.70 eV at 300 K. The two states' parabolas cross 6.9 eV up, which is the classical barrier to capture without light. Any error in HSE06's gap passes into these energies. Stiff modes rule the phonons' mean energy, and far softer ones the atoms' motion, so that Huang–Rhys factor can't be trusted. The hole is taken from its band's edge, though by this method it first traps itself in this crystal, by 2.17 eV, which would lower the zero-phonon line by as much. In our tests in GaN, this method's emission peaks were 0.15 to 0.9 eV too low.", "At a charge of −2 the defect has more electrons than its kind usually holds. The extra electrons may be trapped on the host's atoms beside it, and no run shows whether they would be lower if trapped far away.", "A charge more negative than 0 would be unusual for this defect, and isn't counted. Whether a charge more negative than 0 is stable isn't known, since that turns on an energy that this method can't give.", "These numbers aren't settled, and are only for information. With the Fermi level at the valence-band top, the formation energy came out at 15.49 eV at a charge of −1 and 24.09 eV at −2. Counted from the valence-band top, the runs put the level (0/−2) at 8.78 eV.", "F₂ is taken as no richer than at 1000 K and 1 bar, and all else is at 0 K. With the Fermi level less than 4.56 eV above the valence-band top its energy is below zero, so it would form until it had pushed the Fermi level back.", "The charge +1 is stable by only 0.05 eV, which is within this method's error, so it may not be stable at all. Only its likeliest places were calculated, so a lower one may have been missed. Only the nearest neighbours are listed, so longer bonds may be left out. HSE06 often makes so wide a gap too narrow, by a few tenths of an eV or, in the widest, by over 2 eV, so levels may lie further from one edge or both than is given, and one just inside the true gap may be missed. The edges' error also passes into the formation energies of charged states, and of those with a shallow or localised carrier.", "The remaining notes are on the crystal's structure and ground state.", "The crystal lies 9 meV per atom above another structure of this formula, one built by analogy with a form of BaZrF₆, in space group P2_1/c."]}, "run_times": {"this_property": ["Our DFT code, r²SCAN single point (16 atoms, 48 k-points): 10 s on 4 vCPUs (AMD EPYC).", "Our DFT code, HSE06 single point with band energies (16 atoms, 36 k-points, bands at 4 k-points): 68 s on 16 vCPUs (AMD EPYC).", "Our DFT code, r²SCAN single point with band energies (16 atoms, 90 k-points, bands at 4 k-points): 14 s on 4 vCPUs (AMD EPYC).", "Our DFT code, r²SCAN DFPT Γ-point phonons, permittivity and Born charges with their ground state (16 atoms, 48 k-points, further k-points of its own for the field's response): 31 s on 16 vCPUs (AMD EPYC).", "pydefect, finite-size charge corrections, 16 runs: 2 to 4 s each on 4 vCPUs, summing to 38 s.", "Our DFT code, r²SCAN single point, 6 runs (1 k-point): from 46 s (97 atoms, charged cell) to 2.3 min (97 atoms, spin-polarised, charged cell) on 4 vCPUs (Intel Xeon), summing to 7.9 min.", "Its runs, timed or not, include those on the perfect crystal, and any on an element, but not those behind its hull of competing phases."]}}